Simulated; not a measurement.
{"formula": "ScTaRu", "space_group": "Cmcm", "property": "Mössbauer parameters", "of": {"nucleus": "99Ru"}, "method": {"name": "r²SCAN", "program": "dft", "known_error": "In our tests its isomer shifts missed 11 measured ones by 0.06 mm/s on average, of a range of 1.9."}, "notes": ["The parameters are for atoms at rest. Velocities are for the γ ray of 89.4 keV. The coupling is eQVzz, for the excited level's tabulated quadrupole moment Q of +231 mb (Stone, IAEA, INDC(NDS)-0833, 2021).", "The isomer shift is against Ru metal, from the density at the nucleus by a straight line that is fitted to the measured shifts of 11 sites. Four of those are complex ions, which we calculated in salts of our own choice. We haven't compared this nucleus's calculated couplings with measured ones.", "Spin–orbit coupling is left out, which can move the gradients at and beside Ta. In our tests it moved some heavy elements' by next to nothing, and Bi's in Bi₂Se₃ by over half.", "Where the asymmetry is near 1, the signs and Vzz's axis say little."], "values": {"sites": {"Ru": {"isomer_shift_mm_per_s": -0.03, "quadrupole_coupling_mm_per_s": 0.07, "Vzz_1e21_V_per_m2": 0.95, "asymmetry": 0.95, "Vzz_axis": "along b"}}}, "structure": {"cell": {"a": 3.228, "b": 14.034, "c": 4.581}, "sites": [["Sc", "4c", 0, 0.0774, 0.25], ["Ta", "4c", 0, 0.7649, 0.25], ["Ru", "4c", 0, 0.4116, 0.25]], "relaxed_in": "r²SCAN", "starting_structure": "a calculated one from the Alexandria database"}, "ground_state": {"method": "r²SCAN", "program": "dft", "energy_above_hull_meV_per_atom": 50, "magnetic_order": "none"}, "notes_on_the_results": {"notes": ["By Löwdin's projections, Ru's d orbitals hold 7.49 electrons, and dxy + dx²−y² − (dxz + dyz)/2 − dz² is +0.06, with z along the axis of Vzz. These counts move charge from anions to cations, so they compare only between sites with like neighbours, and to about 0.03 electron. A positive imbalance makes Vzz more positive, but uneven p orbitals, which aren't counted, often outweigh it."]}, "run_times": {"this_property": ["r²SCAN single point with electric field gradients (6 atoms, 4,200 k-points): 13 s on 16 vCPUs (AMD EPYC).", "r²SCAN single point with electric field gradients (6 atoms, 1,800 k-points): 29 s on 4 vCPUs (AMD EPYC).", "r²SCAN single point (6 atoms, 900 k-points): 17 s on 4 vCPUs (AMD EPYC).", "Together these used 6.5 vCPU-minutes."]}}